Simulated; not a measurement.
{"formula": "ScZrTi2As2", "space_group": "I4mm", "property": "magnetic moments under pressure", "method": {"name": "r²SCAN, from cells of slightly less and more volume with the shape and atoms relaxed, at 0 K", "program": "dft", "known_error": "In our tests of r²SCAN on three strongly magnetic metals, the net moment's fall with pressure was within 12% of the measured one in two of them, but three times too small in YFe₂, and in 29 crystals whose d ln m/d ln V was 1 or more, another meta-GGA found no magnetic order in half, and typically differed by a factor of two in the rest."}, "caution": "The crystal's structure or ground state is in some doubt; see the notes after the results.", "values": {"log_moment_slope_with_log_volume": 1.53, "hydrostatic_bulk_modulus_GPa": 127}, "structure": {"cell": {"a": 3.799, "c": 14.786}, "sites": [["Sc", "2a", 0, 0, 0], ["Zr", "2a", 0, 0, 0.3566], ["Ti", "4b", 0, 0.5, 0.1793], ["As", "2a", 0, 0, 0.5476], ["As", "2a", 0, 0, 0.8103]], "relaxed_in": "r²SCAN", "starting_structure": "a calculated one, made by putting other elements into a structure from the Materials Project or the Crystallography Open Database and relaxing it with the learned potential PET-OMat"}, "ground_state": {"method": "r²SCAN", "program": "dft", "energy_above_hull_meV_per_atom": 0, "magnetic_order": "antiferromagnetic"}, "notes_on_the_results": {"notes": ["With 2% less and more volume (steps of 0.02 in ln V), and the shape and atoms relaxed, in the same magnetic order, the pressure changes by +2.64 and −2.43 GPa, which is a bulk modulus of 127 GPa. Each 1% of volume changes a by 0.35% and c by 0.29%.", "The integral of the spin density's size, which is 0.25 μB per atom, changes by −3.04% when squeezed and by +3.06% when stretched, so d ln m/d ln V is 1.53.", "The remaining notes are on the crystal's structure and ground state.", "Only some starts reach its moments, and DFT often gives such a metal moments that the real one lacks, so this one's may not be real.", "In its magnetic order, a distortion shifts atoms by up to 0.03 Å, which is averaged out in the structure that is given."]}, "run_times": {"this_property": ["r²SCAN relaxation in a fixed cell, 7 runs (24 atoms, 200 k-points, spin-polarised): from 1.9 min (3 steps) to 8.7 min (4 steps) on 16 vCPUs, summing to 37 min."]}}